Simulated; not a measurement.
{"formula": "Ca4ZnTa3N8", "space_group": "R-3m", "property": "optical response and colour of a metal", "method": {"name": "r²SCAN", "program": "dft", "known_error": "In our tests on 21 metals, its reflectance near 633 nm missed the measured one by 4 percentage points in the median, but by 19 to 28 in copper, TiN and AuAl₂, and in an earlier test by 38 in VN."}, "notes": ["The spectrum is that of independent particles, without local fields or spin–orbit coupling. The free electrons' damping isn't calculated, but taken as 0.1 eV. The transitions between bands are smeared by 0.1 eV, and their lifetimes, which would smooth peaks and dips, are left out.", "A reflectance is a flat surface's at normal incidence, and the colour is that of its mirror reflection in daylight. They and ε are means over polarisations. The film is free-standing and has that mean ε, and the sunlight is AM1.5G. The sphere is far smaller than the wavelength, and a value for a range is a mean over photon energy.", "The lowest plasmon is taken as the first energy at which ε₁ rises through zero with an ε₂ under 2, or under 5 if that zero is sharp. The strongest peak of energy loss can lie far higher."], "values": {"unscreened_plasma_energy_of_free_electrons_eV": 3.34, "least_unscreened_plasma_energy_over_polarisations_eV": 3.09, "polarisation_of_plasmon_and_onset": "across c", "lowest_plasmon_eV": 1.12, "interband_onset_eV": null, "width_of_clear_window_above_plasmon_eV": 0.11, "reflectance_percent": {"450 nm": 30, "550 nm": 25, "633 nm": 20, "650 nm": 20}, "permittivity_at_633_nm": {"ε1": 6.6, "ε2": 1.8}, "interband_ε2": {"0.5 eV": 3.4, "0.75 eV": 0.74, "1 eV": 0.32, "1.25 eV": 0.94, "1.5 eV": 1.3, "2 eV": 1.7, "3 eV": 5.9, "5 eV": 3.8}, "colour_CIELAB": {"L*": 57, "a*": -4, "b*": -8, "C*": 9}, "sunlight_absorbed_by_an_opaque_piece_percent": 69, "daylight_through_a_10_nm_film_percent": 69, "width_of_hyperbolic_range_eV": 0.0, "absorption_of_a_small_sphere_in_water_um2_per_um3": {"400 to 700 nm": 6.2, "700 to 1350 nm": 13}, "mean_interband_ε2_from_800_to_2500_nm": 1.0}, "structure": {"cell": {"a": 6.383, "c": 16.469}, "sites": [["Ca", "3a", 0, 0, 0], ["Ca", "9e", 0.5, 0, 0], ["Zn", "3b", 0, 0, 0.5], ["Ta", "9d", 0.5, 0, 0.5], ["N", "6c", 0, 0, 0.2376], ["N", "18h", 0.1579, 0.8421, 0.097]], "relaxed_in": "r²SCAN", "starting_structure": "a calculated one from the Alexandria database"}, "ground_state": {"method": "r²SCAN", "program": "dft", "energy_above_hull_meV_per_atom": 72, "magnetic_order": "none"}, "notes_on_the_results": {"notes": ["The free electrons' plasma energy is 3.34 eV (3.5 across c and 3.1 along c). The plasmon is given for light polarised across c, where the crystal conducts best. With the transitions between bands, the lowest plasmon lies at 1.12 eV, where that polarisation's ε₁ rises through zero and ε₂, with the free electrons' part, is 1.4. By axis, the lowest plasmons are: 1.12 eV across c and 1.11 eV along c.", "Up to 8 eV, the mean ε₂ of the transitions between bands has a local peak of 7.7 at 3.6 eV. For light polarised across c, the ε₂ of the transitions between bands is already over 1 at 0.3 eV, the lowest energy that is looked at, so no onset is given. But it falls under 1 higher up. Counting only energies below 5 eV, it stays there longest from 0.75 eV, and that stretch ends at 1.23 eV. It stays under 1 from the plasmon up to 1.23 eV, which is a clear window of 0.11 eV.", "At 633 nm, depending on the polarisation, it reflects 22% across c and 17% along c, a contrast of 6 points by the unrounded values.", "Between 0.5 and 5 eV, a small sphere of it in water absorbs with its most prominent peak at 0.98 eV, where its cross-section for each volume is 59 μm² per μm³ and ε is −3.7 + 1.7i for the polarisation that absorbs most. The sphere's plasmon needs ε₁ near −3.5 and a small ε₂."]}, "run_times": {"this_property": ["r²SCAN single point with independent-particle optics (16 atoms, 7×7×7 k-mesh, 166 bands, k·p interpolation between the k-points): 2.8 min on 4 vCPUs (Intel Xeon)."]}}